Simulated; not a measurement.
{"formula": "InGe6Te8", "space_group": "R-3", "property": "plasma frequency and Fermi velocity", "method": {"name": "r²SCAN+rVV10", "program": "The DFT code and BoltzTraP2 26.3.1", "known_error": "In our tests on 28 metals, its plasma frequencies missed the measured ones by 13% in the median and were mostly too high, most of all in the magnets Fe and FeSn, at 1.7 and 2.6 times the measured."}, "notes": ["BoltzTraP2 interpolated the bands from 650 irreducible k-points. The sums over the Fermi surface are at 300 K, without spin–orbit coupling. The plasma frequency is Drude's, unscreened. All electrons are taken to have one mean free path λ, which isn't calculated. Correlations that make electrons heavier are left out."], "values": {"plasma_frequency_eV": 1.31, "rms_fermi_velocity_1e5_m_per_s": 1.96, "resistivity_times_mean_free_path_1e-16_ohm_m2": 59.9, "lowest_plasma_frequency_eV": 1.23, "highest_plasma_frequency_eV": 1.47, "resistivity_times_mean_free_path_along_best_axis_1e-16_ohm_m2": 50.8, "resistivity_times_mean_free_path_along_worst_axis_1e-16_ohm_m2": 65.8}, "structure": {"cell": {"a": 9.745, "c": 16.665}, "sites": [["In", "3a", 0, 0, 0], ["Ge", "18f", 0.011, 0.2466, 0.355], ["Te", "6c", 0, 0, 0.2716], ["Te", "18f", 0.0491, 0.7741, 0.0998]], "relaxed_in": "r²SCAN+rVV10", "starting_structure": "a calculated one from the Alexandria database"}, "ground_state": {"method": "r²SCAN+rVV10", "program": "dft", "energy_above_hull_meV_per_atom": 107, "magnetic_order": "none"}, "notes_on_the_results": {"notes": ["The plasma frequency is 1.23 eV in the ab plane and 1.47 along c, with a root mean square of 1.31. On their own k-mesh, these sums have 0.52 states per eV and atom at the Fermi level.", "The resistivity times λ is 65.8 × 10⁻¹⁶ Ω m² in the ab plane and 50.8 along c, with a harmonic mean of 59.9.", "The remaining notes are on the crystal's structure and ground state.", "The ground state's Fermi level lies about 0.2 eV below a gap of about 0.5 eV, with 1 hole between them for every 15 atoms."]}, "run_times": {"this_property": ["r²SCAN+rVV10 single point with band energies, 7 runs (15 atoms, 5×5×5 k-mesh): from 15 s (bands at 32 k-points) to 54 s (bands at 650 k-points) on 16 vCPUs (AMD EPYC), summing to 4.3 min.", "BoltzTraP2, band interpolation and Boltzmann transport, 4 runs (15 atoms, 3 bands): from 3 s (32 irreducible k-points) to 5 s (650 irreducible k-points) on 4 vCPUs (AMD EPYC), summing to 15 s.", "Together these used 70 vCPU-minutes."]}}